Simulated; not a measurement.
{"formula": "Cu2ZnGeS4", "space_group": "I-4", "property": "the gap in a hybrid whose exact exchange follows the crystal's screening at every distance", "method": {"name": "a range-separated dielectric-dependent hybrid, starting from the crystal as relaxed in r²SCAN", "program": "dft", "run_in": "DD-RSH-CAM with spin–orbit coupling", "in_general": "DD-RSH-CAM (Chen et al., 2018, Phys. Rev. Materials 2, 073803) has full exact exchange at short range, and at long range a share 1/ε∞, by r²SCAN. Elements beyond Ni bring spin–orbit coupling, except beside some lanthanides. Zero-point motion is omitted. On 37 semiconductors without O or Cu, at measured cells, its mean error was 0.16 eV, and plain HSE06's 0.22. Many oxides' gaps are 0.5 to 1 eV too wide. The DFT code gives the permittivity, the screening and the levels. Our own scripts fit the range, and find the band edges, taking levels between the k-mesh's points from a like hybrid of shorter range.", "caveats": ["In our tests DD-RSH-CAM gives Cu₂O its measured gap, but makes those of CuCl, CuBr and CuI 0.5 to 0.8 eV too wide."]}, "notes": ["The DFT code calculated the crystal as relaxed in r²SCAN, with no atom moved, and made its orbitals self-consistent in the dielectric-dependent hybrid DD-RSH-CAM. Here its share of exact exchange falls from 100% at short range to 12.2% at long range, and the rest is PBE's. The share is half way down when two electrons are 0.37 Å apart.", "In our tests DD-RSH-CAM gives Cu₂O its measured gap, but makes those of CuCl, CuBr and CuI 0.5 to 0.8 eV too wide."], "values": {"band_gap_by_DD-RSH-CAM_in_eV": 2.42, "excess_of_the_least_direct_gap_over_the_band_gap_by_DD-RSH-CAM_in_eV": 0, "electronic_permittivity_by_r²SCAN": 8.2, "inverse_range_of_the_screening_in_Å⁻¹": 1.29}, "structure": {"cell": {"a": 5.308, "c": 10.526}, "sites": [["Cu", "2a", 0, 0, 0], ["Cu", "2c", 0, 0.5, 0.25], ["Zn", "2b", 0, 0, 0.5], ["Ge", "2d", 0, 0.5, 0.75], ["S", "8g", 0.2423, 0.2501, 0.8729]], "relaxed_in": "r²SCAN", "starting_structure": "a calculated one from the Materials Cloud three-dimensional crystals database, as copied in the data set Massive Atomic Diversity"}, "notes_on_the_results": {"notes": ["The share at long range is the inverse of the electronic permittivity, which by perturbation theory in r²SCAN is 8.20, the mean of the principal values 8.16, 8.22 and 8.22.", "The inverse range, μ = 1.29 Å⁻¹, is fitted to the screening, as calculated at 630 wavevectors in the random-phase approximation on r²SCAN's bands.", "Band gap in DD-RSH-CAM, with spin–orbit coupling: 2.42 eV, direct, at Γ. Without the coupling the band gap is the same."]}, "run_times": {"this_calculation": ["r²SCAN DFPT permittivity and Born charges with their ground state (8 atoms, 144 k-points, 9×9×9 k-mesh for the density and further k-points of its own for the field's response): 36 s on 16 vCPUs (AMD EPYC).", "RPA@r²SCAN dielectric matrix at one q-point with its ground state (8 atoms, 4 k-points, 1,331 empty bands, 150 eV screening cutoff): 18 s on 16 vCPUs (AMD EPYC).", "DD-RSH-CAM single point (8 atoms, 5×5×5 k-mesh): 50 s on 16 vCPUs (AMD EPYC).", "DD-RSH-CAM's screened stand-in single point with band energies (8 atoms, 5×5×5 k-mesh, bands at 3 k-points): 2.1 min on 16 vCPUs (Intel Xeon).", "r²SCAN+SOC single point with band energies (8 atoms, 36 k-points, with a search for the band edges over many further k-points): 8 s on 16 vCPUs (Intel Xeon).", "DD-RSH-CAM+SOC single point (8 atoms, 5×5×5 k-mesh): 10 min on 16 vCPUs (Intel Xeon).", "Together these used 3.9 vCPU-hours."]}}